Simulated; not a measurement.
{"material": "amorphous SiO₂/largely crystalline HfO₂ with an oxide layer of 50% Dy and 50% Lu", "family": "dipole layers between amorphous silica and largely crystalline hafnia", "design": {"dopant": "Lu", "codopant": "Dy", "share": 50}, "added_cations_1e14_per_cm2": {"Dy": 3.63, "Lu": 3.63}, "method": "Learned potentials made this structure. NEP89 quenched the two films, and PET-MAD relaxed them, and then, with every mass set to 25 u, melted the middle of the stack at 5000 K, held it at 3200 K for 4.5 ps, cooled it to 1400 K in 9 ps and then to 100 K, and relaxed it. r²SCAN in our DFT code at 500 eV (PAW, Γ point, dipole correction) then relaxed it for up to 12 steps, towards 0.12 eV/Å. Atoms tagged 0 stayed where the potentials put them, and those tagged 2 moved as one body. The undoped stacks' and crystalline oxides' values were calculated beforehand in our DFT code, with the same PAW files. A threshold shift is the vacuum step of a blank, which is the same stack with a layer of HfO₂, less this stack's. The learned potential is poor for open 4f shells, so it melted Y in place of Dy, and only the DFT relaxation tells the two apart. There Dy is trivalent, with its 4f electrons held in the core, so their levels are left out of the gap.", "check_against_measurements": "This method missed its check: for six elements, differences between mean shifts were 0.32 V off, where 0.25 was allowed and predicting no change gives 0.44. That supports a large change's direction, and not its size. The other quantities are unchecked. Measured with Dy alone, in other stacks: about −0.25 V from a 1 nm cap, of which an unknown share reached the interface (Van Elshocht et al., Journal of Vacuum Science and Technology B 27, 209, 2009). No measured shift was compared for Lu.", "limits": "There is no silicon channel, gate metal or fixed charge, and the layer was put at the interface by hand. The potentials have no explicit long-range electrostatics. PET-MAD's energies favour large dipoles more than r²SCAN's do, so it probably exaggerates differences between layers. The slab's free faces can set its gap. The melt's height is fixed by an assumed volume for each oxide, which the added thickness mostly repeats.", "note": "This is one small glass. Its step scatters from glass to glass by 0.6 to 1.2 V, depending on the layer, so only the mean of many is a prediction. A state's shares are as our DFT code divides it among the atoms, and another division would give other shares.", "caution": "Some of these results are doubtful; see the notes after them.", "zero_of_the_shifts": "The blank only adds HfO₂ to HfO₂, which should shift nothing, yet its vacuum step lies 0.26 ± 0.05 V from that of the stack with no layer, for an unknown cause. So the zero of these shifts is unsure by about that much, and those from the blank were mostly more negative than the measured ones.", "threshold_shift_of_all_cells_V": {"mean": -0.386, "standard_error": 0.072, "cells": 128, "mean_from_the_stack_with_no_layer": -0.121}, "r2SCAN": {"vacuum_step_hafnia_less_silica_eV": -1.381, "slab_gap_eV": 4.336, "highest_filled_state_shares": {"Si": 0.0, "O": 0.92, "Hf": 0.02, "Dy": 0.01, "Lu": 0.04}, "lowest_empty_state_shares": {"Si": 0.0, "O": 0.39, "Hf": 0.6, "Dy": 0.0, "Lu": 0.0}, "threshold_shift_V": -0.452, "largest_force_left_eV_per_angstrom": 0.088, "dopants": {"Dy": {"effective_coordination_number": 5.73, "oxygen_bond_angstrom": 2.263, "share_of_its_oxygens_on_Si": 0.42, "share_of_its_oxygens_on_Hf": 0.68}, "Lu": {"effective_coordination_number": 5.45, "oxygen_bond_angstrom": 2.227, "share_of_its_oxygens_on_Si": 0.41, "share_of_its_oxygens_on_Hf": 0.59}}, "Si_O_Si_bridges": 42, "oxygens_on_one_Si": 12, "O_O_bonds": 0}, "structure_from_the_learned_potentials": {"cell_angstrom": [10.5, 10.5, 29.0], "elements": "Si O O O O Si O Si O O O O O O O O Si O O O O Si Si O Si Si Si Si O O O O O O O O O Si O O O Si Si O O O Si O Si Si Si Si O O Si O O O O O O O Si Si O O Si Si O Si O O Hf O O O Hf O O Hf O Hf Hf Hf O O O Hf Hf Hf O O O O O O O O O O O Hf O Hf Hf O O O Hf Hf O Hf O Hf O O O O O Hf Hf O O O O O Hf O O O O Hf Hf O Hf O O O O O O O Hf Hf Dy O O Lu Lu O O O O O Lu O Dy Lu O Dy O Dy O O", "tags": "11111001100110100000000001110111011111111100100110011011011010110000000121211111112121121212121212212222112111111121222221222111221221112222122211111111111111111111", "positions_angstrom": [[2.717, 0.569, 11.105], [4.778, 3.768, 13.186], [7.812, 7.852, 12.454], [2.568, 7.362, 11.365], [2.621, 10.425, 12.602], [8.188, 0.898, 6.823], [1.486, 5.811, 5.174], [6.618, 8.803, 12.922], [9.837, 6.133, 14.761], [5.612, 6.841, 7.171], [10.018, 4.666, 8.433], [8.379, 3.577, 10.354], [1.897, 2.872, 13.773], [2.063, 1.444, 7.794], [8.906, 8.836, 10.332], [3.98, 1.221, 5.845], [5.26, 0.381, 6.416], [0.76, 6.857, 7.489], [5.217, 0.581, 8.017], [10.128, 4.132, 5.927], [8.543, 2.496, 7.15], [6.962, 6.324, 7.969], [1.515, 7.2, 6.083], [6.756, 0.891, 6.011], [4.861, 9.972, 9.125], [2.602, 5.836, 11.012], [9.519, 2.394, 10.592], [8.133, 1.193, 12.906], [9.312, 0.175, 5.849], [4.486, 6.201, 13.528], [0.132, 3.021, 11.603], [4.169, 5.303, 11.007], [3.102, 7.544, 6.297], [1.571, 0.033, 10.075], [5.49, 2.507, 19.061], [7.164, 10.358, 13.172], [6.303, 9.448, 9.727], [1.629, 3.157, 12.2], [4.087, 0.165, 10.352], [10.284, 1.705, 9.298], [6.71, 5.478, 9.341], [5.852, 2.796, 13.977], [1.259, 4.335, 5.888], [4.125, 8.691, 8.432], [1.691, 5.549, 9.717], [7.865, 5.227, 7.104], [2.407, 1.551, 6.164], [10.348, 7.548, 12.394], [0.237, 7.333, 14.0], [0.943, 5.465, 8.31], [9.067, 4.085, 7.182], [7.788, 9.145, 9.149], [5.088, 1.404, 14.376], [0.387, 9.993, 7.713], [9.042, 7.621, 11.439], [9.263, 1.319, 14.011], [1.448, 0.438, 5.468], [8.718, 1.214, 11.389], [6.639, 5.108, 11.893], [7.754, 7.709, 8.402], [2.011, 4.775, 12.181], [8.077, 10.421, 8.168], [7.656, 5.034, 10.594], [5.08, 5.185, 12.349], [0.643, 8.482, 5.531], [5.111, 9.277, 6.092], [0.287, 9.986, 6.09], [4.492, 8.036, 6.975], [2.027, 2.975, 5.43], [0.948, 0.635, 8.714], [1.867, 4.512, 7.391], [2.584, 2.192, 11.291], [8.363, 9.741, 22.287], [6.309, 3.526, 15.354], [4.482, 9.734, 23.774], [1.098, 4.811, 16.97], [9.862, 1.055, 19.673], [3.212, 9.673, 20.123], [3.122, 4.273, 18.337], [2.246, 6.221, 18.104], [8.658, 6.181, 20.095], [4.684, 8.158, 19.707], [0.528, 0.979, 23.384], [2.106, 9.615, 18.095], [7.248, 0.992, 22.004], [8.873, 4.627, 17.915], [5.717, 9.924, 19.595], [5.78, 0.987, 23.398], [7.37, 6.022, 18.31], [3.12, 6.225, 22.293], [3.346, 5.967, 16.289], [1.674, 9.727, 23.812], [8.573, 7.888, 18.034], [4.483, 6.228, 23.775], [6.024, 6.741, 19.569], [1.675, 6.224, 23.812], [2.944, 1.081, 18.269], [6.928, 6.24, 23.826], [1.678, 2.726, 23.811], [3.428, 6.245, 20.008], [4.533, 4.484, 21.81], [0.531, 7.977, 23.389], [4.529, 0.982, 21.812], [0.53, 4.477, 23.388], [1.858, 2.831, 17.528], [10.252, 8.683, 14.781], [4.486, 2.736, 23.767], [7.993, 9.971, 15.968], [5.308, 2.942, 16.997], [10.001, 7.93, 19.501], [0.931, 7.882, 17.931], [4.356, 1.005, 19.731], [3.509, 8.029, 18.005], [9.897, 4.409, 19.691], [9.776, 0.991, 21.8], [0.351, 2.479, 16.236], [9.78, 7.986, 21.805], [4.533, 7.976, 21.815], [9.733, 9.74, 23.758], [5.779, 4.487, 23.4], [8.366, 6.24, 22.293], [5.892, 8.938, 17.038], [7.251, 7.988, 22.007], [6.928, 2.738, 23.82], [6.925, 9.738, 23.817], [1.636, 10.456, 16.31], [4.543, 4.377, 19.703], [3.385, 2.76, 20.322], [2.002, 0.977, 21.996], [9.734, 6.235, 23.766], [8.705, 2.742, 20.214], [8.364, 2.741, 22.289], [3.119, 9.728, 22.295], [3.449, 2.792, 16.119], [6.004, 10.247, 15.444], [0.6, 9.887, 19.398], [9.777, 4.489, 21.804], [2.006, 7.976, 22.003], [7.25, 4.494, 22.009], [2.002, 4.476, 21.998], [9.091, 0.85, 17.906], [9.736, 2.737, 23.76], [5.781, 7.984, 23.402], [3.118, 2.728, 22.29], [4.95, 7.342, 15.948], [6.487, 8.329, 14.496], [5.245, 8.686, 12.188], [7.402, 10.005, 18.219], [9.82, 4.336, 16.046], [1.813, 6.957, 14.101], [4.116, 9.433, 14.968], [6.029, 1.091, 16.962], [6.949, 6.376, 16.407], [0.591, 2.744, 19.168], [2.807, 4.995, 14.501], [8.826, 6.146, 10.79], [2.902, 0.941, 14.684], [3.355, 8.354, 12.978], [0.661, 6.014, 19.541], [8.375, 7.835, 15.68], [7.103, 2.457, 13.031], [9.967, 0.415, 15.814], [8.651, 9.738, 20.111], [5.823, 4.658, 18.072]]}, "structure_after_r2SCAN": {"cell_angstrom": [10.5, 10.5, 29.0], "elements": "Si O O O O Si O Si O O O O O O O O Si O O O O Si Si O Si Si Si Si O O O O O O O O O Si O O O Si Si O O O Si O Si Si Si Si O O Si O O O O O O O Si Si O O Si Si O Si O O Hf O O O Hf O O Hf O Hf Hf Hf O O O Hf Hf Hf O O O O O O O O O O O Hf O Hf Hf O O O Hf Hf O Hf O Hf O O O O O Hf Hf O O O O O Hf O O O O Hf Hf O Hf O O O O O O O Hf Hf Dy O O Lu Lu O O O O O Lu O Dy Lu O Dy O Dy O O", "tags": "11111001100110100000000001110111011111111100100110011011011010110000000121211111112121121212121212212222112111111121222221222111221221112222122211111111111111111111", "positions_angstrom": [[2.694, 0.584, 11.057], [4.693, 3.772, 13.145], [7.774, 7.834, 12.379], [2.475, 7.345, 11.304], [2.574, 10.425, 12.536], [8.188, 0.898, 6.823], [1.486, 5.811, 5.174], [6.516, 8.764, 12.73], [9.7, 6.155, 14.556], [5.612, 6.841, 7.171], [10.018, 4.666, 8.433], [8.315, 3.575, 10.295], [1.762, 2.805, 13.694], [2.063, 1.444, 7.794], [8.908, 8.84, 10.295], [3.98, 1.221, 5.845], [5.26, 0.381, 6.416], [0.76, 6.857, 7.489], [5.217, 0.581, 8.017], [10.128, 4.132, 5.927], [8.543, 2.496, 7.15], [6.962, 6.324, 7.969], [1.515, 7.2, 6.083], [6.756, 0.891, 6.011], [4.861, 9.972, 9.125], [2.549, 5.814, 11.006], [9.466, 2.397, 10.506], [7.973, 1.167, 12.696], [9.312, 0.175, 5.849], [4.396, 6.215, 13.496], [0.048, 3.025, 11.549], [4.108, 5.294, 10.99], [3.102, 7.544, 6.297], [1.551, 0.006, 10.058], [5.281, 2.519, 18.819], [7.028, 10.325, 12.933], [6.306, 9.456, 9.726], [1.549, 3.145, 12.13], [4.078, 0.198, 10.329], [10.289, 1.723, 9.245], [6.656, 5.483, 9.326], [5.782, 2.748, 13.806], [1.259, 4.335, 5.888], [4.125, 8.691, 8.432], [1.664, 5.489, 9.715], [7.865, 5.227, 7.104], [2.407, 1.551, 6.164], [10.336, 7.555, 12.282], [0.156, 7.351, 13.893], [0.943, 5.465, 8.31], [9.067, 4.085, 7.182], [7.783, 9.15, 9.134], [4.992, 1.388, 14.261], [0.387, 9.993, 7.713], [9.012, 7.604, 11.368], [9.026, 1.379, 13.864], [1.448, 0.438, 5.468], [8.664, 1.176, 11.228], [6.576, 5.119, 11.883], [7.754, 7.709, 8.402], [1.939, 4.758, 12.168], [8.077, 10.421, 8.168], [7.591, 5.026, 10.578], [5.005, 5.197, 12.338], [0.643, 8.482, 5.531], [5.111, 9.277, 6.092], [0.287, 9.986, 6.09], [4.492, 8.036, 6.975], [2.027, 2.975, 5.43], [0.948, 0.635, 8.714], [1.867, 4.512, 7.391], [2.527, 2.204, 11.219], [8.169, 9.721, 22.019], [6.402, 3.38, 15.174], [4.288, 9.714, 23.505], [1.032, 4.809, 16.423], [9.675, 1.049, 19.415], [3.011, 9.673, 19.847], [2.733, 4.299, 18.222], [2.063, 6.238, 17.826], [8.463, 6.138, 19.833], [4.492, 8.144, 19.43], [0.334, 0.96, 23.116], [1.908, 9.597, 17.858], [7.054, 0.972, 21.736], [8.744, 4.607, 17.629], [5.529, 9.916, 19.381], [5.586, 0.967, 23.13], [7.196, 5.981, 18.037], [2.926, 6.205, 22.025], [3.328, 5.88, 16.223], [1.479, 9.707, 23.544], [8.406, 7.845, 17.77], [4.288, 6.209, 23.507], [5.886, 6.816, 19.246], [1.481, 6.204, 23.544], [2.752, 1.065, 18.0], [6.734, 6.221, 23.558], [1.483, 2.706, 23.543], [3.263, 6.27, 19.743], [4.338, 4.464, 21.542], [0.336, 7.958, 23.121], [4.334, 0.962, 21.544], [0.335, 4.457, 23.12], [1.699, 2.793, 17.317], [10.13, 8.702, 14.636], [4.291, 2.716, 23.499], [7.825, 9.934, 15.752], [5.259, 2.884, 16.771], [9.805, 7.907, 19.24], [0.723, 7.879, 17.683], [4.18, 0.975, 19.462], [3.297, 8.037, 17.739], [9.702, 4.384, 19.44], [9.581, 0.972, 21.532], [0.166, 2.436, 16.08], [9.586, 7.966, 21.537], [4.338, 7.957, 21.547], [9.538, 9.721, 23.49], [5.585, 4.467, 23.132], [8.172, 6.22, 22.025], [5.762, 8.836, 16.858], [7.056, 7.969, 21.739], [6.734, 2.718, 23.552], [6.731, 9.718, 23.549], [1.463, 10.442, 16.078], [4.278, 4.346, 19.44], [3.184, 2.71, 20.057], [1.808, 0.957, 21.728], [9.54, 6.215, 23.498], [8.501, 2.726, 19.945], [8.169, 2.721, 22.021], [2.924, 9.708, 22.026], [3.375, 2.84, 15.974], [5.847, 10.192, 15.286], [0.401, 9.881, 19.15], [9.583, 4.469, 21.536], [1.812, 7.956, 21.735], [7.056, 4.474, 21.741], [1.808, 4.457, 21.73], [8.882, 0.827, 17.67], [9.542, 2.717, 23.492], [5.587, 7.964, 23.134], [2.924, 2.709, 22.022], [4.845, 7.264, 15.722], [6.339, 8.321, 14.303], [5.142, 8.58, 12.007], [7.234, 9.922, 18.018], [9.629, 4.273, 15.731], [1.724, 6.984, 14.074], [3.976, 9.404, 14.83], [5.833, 0.984, 16.852], [6.829, 6.289, 16.124], [0.398, 2.723, 18.922], [2.565, 4.922, 14.539], [8.779, 6.124, 10.748], [2.789, 0.921, 14.571], [3.271, 8.328, 12.907], [0.46, 5.971, 19.23], [8.223, 7.804, 15.433], [6.897, 2.394, 12.715], [9.786, 0.4, 15.607], [8.469, 9.696, 19.864], [5.608, 4.65, 17.843]]}, "notes_on_the_results": {"known_limit": "Where our DFT code holds a lanthanide's 4f shell in the core, it uses pslibrary's PAW files with an added f projector. That projector was set by agreement with VASP, so a repeat in VASP isn't wholly independent. "}, "run_times": ["melt and quench of 2 cells with the learned potential PET-MAD, 64 runs (164 atoms): 3,044 to 5,144 s each on 4 vCPUs (AMD EPYC).", "r²SCAN relaxation in our DFT code, 128 runs (164 atoms): 127 to 1,263 s each on 16 vCPUs (AMD EPYC, Intel Xeon).", "HSE06 single point in our DFT code, 4 runs (164 atoms): 567 to 900 s each on 16 vCPUs (AMD EPYC)."]}